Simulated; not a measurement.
{"formula": "Sn2GeSe3", "space_group": "Immm", "property": "lattice thermal conductivity", "of": {"temperature_K": 600}, "method": {"name": "the phonons' Boltzmann equation by relaxation times, with three-phonon and isotope scattering but none by electrons, and wave-like tunnelling between branches, on forces from r²SCAN+rVV10", "program": "The DFT code and phono3py 4.13, with our own scripts for the force constants", "known_error": "In our tests near 300 K, some in PBEsol, crystals that were too anharmonic for this method or had imaginary modes came out at 0.3 to 4 times the measured value."}, "notes": ["Sn and Ge are ordered here on sites with like surroundings, over which a real sample may mix them at random. The conductivity is the ordered model's. Scattering by disorder is left out, so the disordered alloy's may be several times lower, above all where it mixes unlike masses.", "An element's sites are numbered in the order in which the structure lists them.", "The supercells' electrons are smeared by 0.2 eV, which weakens any anomaly that comes from the Fermi surface.", "The values leave out spin–orbit coupling.", "The remaining notes are on the crystal's structure and ground state.", "The ground state's two gaps alone don't show whether spin–orbit coupling has inverted the bands."], "caution": "Some of these results are doubtful; see the notes after them.", "structure": {"cell": {"a": 4.129, "b": 5.872, "c": 12.451}, "sites": [["Sn", "4i", 0, 0, 0.332], ["Ge", "2a", 0, 0, 0], ["Se", "2d", 0.5, 0, 0.5], ["Se", "4j", 0.5, 0, 0.1558]], "relaxed_in": "r²SCAN+rVV10", "starting_structure": "a calculated one from the Alexandria database"}, "values": {"conductivity_W_per_m_K": null}, "ground_state": {"method": "r²SCAN+rVV10", "program": "dft", "energy_above_hull_meV_per_atom": 67, "magnetic_order": "none"}, "notes_on_the_results": {"notes": ["The conductivity isn't settled, since the fitted force constants give imaginary phonons, among them one of 88i cm⁻¹ at Γ, moving the atoms mostly along b, with 51% of its kinetic energy on Ge and 48% on Se (45% on Se1). That may be the fit's error or a real instability.", "With the imaginary modes simply left out, phono3py gives 0.58 W/(m K) at 600 K, as a mean over directions, with principal values from 0.53 to 0.61. That is by relaxation times and tunnelling, and without four-phonon scattering. It may be far off, and counts as no value. In our test in DFT, five real crystals with modes of up to 110i cm⁻¹ came out at 0.3 to 1.9 times their measured conductivities.", "In r²SCAN+rVV10 the crystal has no gap, or one of under 0.1 eV. Heat that electrons carry, which is most of a good metal's, is left out, and so is their scattering of phonons. In our test, InAs, InSb and black phosphorus, whose calculated gaps are under 0.1 eV, came within 13% of their measured conductivities. Cu, TiC and θ-TaN came within 15% of the lattice's part in published calculations that have that scattering, but W was 4 times as high. Al was about 2 to 3.5 times as high as published even without it. TiN, HfN, TaC and NbC, which were checked for their high values, were 4 to 9 times as high as published lattice parts.", "Its harmonic spectrum, by frozen waves, leaves it unsettled whether any mode is imaginary. The lowest came out at 93i cm⁻¹ at Γ. This metal's bands cross so steeply that the k-mesh of its ground state shows a gap. In our test on such a metal, KMo₃Se₃, a strongly imaginary mode vanished with three times the k-points along its chains.", "The remaining notes are on the crystal's structure and ground state.", "The ground state's bands, in r²SCAN+rVV10, touch or overlap only slightly, and that functional can close a real gap."]}, "run_times": {"this_property": ["Drawing of randomly displaced supercells: 1 s on 4 vCPUs (Intel Xeon).", "r²SCAN+rVV10 single point, 160 runs: from 9 s (18 atoms, 48 k-points) to 35 s (30 atoms, 60 k-points) on 16 vCPUs (AMD EPYC), summing to 47 min.", "phono3py, harmonic phonons, after a fit of force constants to given forces (6 atoms, 2,210 q-points): 14 s on 16 vCPUs (Intel Xeon).", "phono3py, phonon Boltzmann transport by relaxation times with three-phonon scattering, after a fit of force constants to given forces (6 atoms, 2,210 q-points): 4.7 min on 16 vCPUs (Intel Xeon).", "Together these used 14 vCPU-hours."]}}